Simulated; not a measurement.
{"formula": "Mg4PdIn", "space_group": "I4/mcm", "property": "orbital make-up of the electronic states", "method": {"name": "r²SCAN, with Löwdin's projections of the states", "program": "our DFT code", "known_error": "In our tests on 61 crystals, our DFT code and VASP agreed within 0.05 eV on a centre and 1 point on a share nine times in ten, but another choice of orbitals often changes a share by 10 to 60% of itself, and typically moves a centre by 0.1 eV, or by 0.3 for an early metal's d and 0.7 for a metal's p."}, "notes": ["Our DFT code projects the states on free atoms' orbitals, made orthogonal by Löwdin's method, and our own script averages over energy, so counts and shares are approximate.", "A shell's centre is the mean energy of the middle 80% of its filled states, over all its element's atoms, and its marks are the means around their 10% and 90% points. Its count includes its share of the bonds, so a formally empty shell has one too.", "Energies are from the Fermi level, and states are counted down to −12 eV, or −17 for In 5s and In 5p. A shell may have gaps between its marks, so its centre is a mean and needn't be a level. Weight in a distant band can pull a mark far out, and the centre too.", "Densities of states are of both spins, and are converged to about 5%, except beside narrow peaks and in dips. Those at the Fermi level are averaged over about 0.1 eV, so beside a steep edge they take in its tail.", "These states are calculated without spin–orbit coupling, which would split In 5p."], "caution": "Some of these results are doubtful; see the notes after them.", "structure": {"cell": {"a": 6.71, "c": 11.349}, "sites": [["Mg", "16l", 0.1678, 0.6678, 0.141], ["Pd", "4a", 0, 0, 0.25], ["In", "4c", 0, 0, 0]], "relaxed_in": "r²SCAN", "starting_structure": "a calculated one from the Alexandria database"}, "values": {"filled_shells": {"Pd 4d": {"electrons_per_atom": 9.6, "centre_eV": -3.62, "lower_mark_eV": -4.3, "upper_mark_eV": -2.5}, "In 5s": {"electrons_per_atom": 1.5, "centre_eV": -6.17, "lower_mark_eV": -7.8, "upper_mark_eV": -2.0}, "In 5p": {"electrons_per_atom": 3.6, "centre_eV": -2.55, "lower_mark_eV": -5.0, "upper_mark_eV": -0.6}}, "states_at_the_fermi_level_per_eV_per_atom": 0.32, "mean_states_per_eV_per_atom_in_ranges_from_the_fermi_level": {"−1.5 to 0 eV": 0.38, "−0.3 to 0 eV": 0.29, "0 to 0.3 eV": 0.35, "0 to 1.5 eV": 0.38}, "shares_at_the_fermi_level_percent": {"In 5p": 24, "Pd 4d": 7, "In 5s": 4, "the rest": 65}, "states_at_the_fermi_level_per_eV_per_atom_of_its_element": {"Pd 4d": 0.13, "In 5s": 0.084, "In 5p": 0.46}}, "ground_state": {"method": "r²SCAN", "program": "our DFT code", "energy_above_hull_meV_per_atom": 51, "magnetic_order": "none"}, "notes_on_the_results": {"notes": ["Within 1.5 eV of the Fermi level the density of states, per eV and atom and averaged over about 0.1 eV, is highest (0.46) at −1.25 eV. Within 1.5 eV of the Fermi level it is lowest (0.28) at −0.15 eV.", "The rest of the states lies in shells that aren't named, such as most elements' outer s, or in no orbital, as between the atoms. At the Fermi level it is so large that the named shells are a poor description. Most metals' empty p shells aren't projected on, so their neighbours' counts and shares take in part of that weight."]}, "run_times": {"this_property": ["Our DFT code, r²SCAN single point with density of states (12 atoms, 6×6×6 k-mesh, 12×12×12 k-mesh for the density of states): 16 s on 16 vCPUs (AMD EPYC)."]}}